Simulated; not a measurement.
{"material": "amorphous Ti₆₁La₃₁Si₈ oxide", "family": "optical oxide films and glasses", "design": {"base": "Ti", "second": "La", "second_percent": 31, "third": "Si", "third_percent": 8, "fourth": null, "fourth_percent": 0}, "nominal_atomic_percent": {"La": 10.9, "O": 64.85, "Si": 2.81, "Ti": 21.44}, "method": "One cell of this glass, which learned potentials quenched from the melt and DFT then relaxed. One cell's values scatter about the glass's. Springs kept the hot anions from pairing. So fast a quench leaves more disorder than a real glass has, and the composition may really crystallise or unmix. VASP then calculated the cells in r²SCAN+rVV10 at one k-point, without spin. A cell counts as relaxed if no force is over 0.15 eV/Å. A learned potential proposes how the ions follow a strain or a field, and directions in which it slides are pinned. That can leave one cell's modulus a fifth too high. The moduli are Voigt's averages, an upper bound. Neighbours are counted within 1.32 times the cation's usual distance to its three nearest anions, and their means are over the cations. The mean bond length averages each kind of bond's median. The formation energy is from the elements' crystals and molecules, whose runs had their own cutoff and k-meshes, with no correction. The electrons' responses are plain r²SCAN's. The spectrum is of independent electrons on a finer mesh, with the empty bands raised by HSE06's shift. Tauc's line is fitted where α is 30,000 to 200,000 per cm, and no gap is given where it ends well below the cells' lowest transitions. The index is at 633 nm, from ε∞ in a finite field, with that spectrum's dispersion.", "check_against_measurements": {"summary": "Against measurements on dense films and bulk glasses of oxides and oxynitrides, this method's mean error, and its root-mean-square error in a change, were: density 1% low and 5% (45 cases); Young's modulus 18% low and 21% (29 cases); index 1% high and 3% (34 cases); dielectric constant κ 3% low and 37% (76 cases); Tauc gap 13% low and 23% (31 cases, and 1 with no value). Over amorphous materials of all sorts, they were 1% high and 2% for 50 bond lengths, and 1% high and 13% for 53 coordination numbers. No formation energy or thermal conductivity was compared.", "properties": {"density": {"bar": "met", "least_change_taken_as_resolved": "12%"}, "Young's modulus": {"bar": "missed, with an error in a change of 21% (23% among films), against a bar of 11% and 64% for predicting no change", "least_change_taken_as_resolved": "26%"}, "refractive index": {"bar": "missed, with an error in a change of 4.1% among films, against a bar of 3.5% and 19% for predicting no change", "least_change_taken_as_resolved": "7%"}, "dielectric constant κ": {"bar": "missed, with an error in a change of 37% (45% among films), against a bar of 15% and 90% for predicting no change", "least_change_taken_as_resolved": "57%"}, "Tauc gap": {"bar": "missed, with an error in a change of 23%, against a bar of 9% and 39% for predicting no change", "least_change_taken_as_resolved": "26%"}, "mean bond length": {"bar": "missed, with an error in a change of 2.7% among films, against a bar of 2% and 22% for predicting no change", "least_change_taken_as_resolved": "4%"}, "mean coordination number": {"bar": "missed, with an error in a change of 13% (15% among films), against a bar of 10% and 69% for predicting no change", "least_change_taken_as_resolved": "17%"}}}, "known_limit": "In the comparison with measurements, five of nine films with much La or Zr had a calculated κ of 1.6 to 1.8 times the measured one, though two of LaLuO₃ had a third too little. So a rise in κ that comes from adding either may not be real.", "atoms_in_the_cell": {"La": 10, "O": 63, "Si": 3, "Ti": 21}, "density_g_per_cm3": 4.564, "youngs_modulus_gpa": 103.932, "mean_coordination": 5.882, "mean_bond_length_angstrom": 2.13, "formation_energy_ev_per_atom": -3.452, "bulk_modulus_gpa": 92.649, "shear_modulus_gpa": 39.577, "failures": [], "structure_from_the_learned_potential": {"cubic_cell_side_angstrom": 10.815, "positions_angstrom": {"La": [[6.07, 2.691, 1.789], [7.354, 5.062, 4.609], [0.913, 3.99, 10.367], [6.863, 6.773, 8.061], [5.372, 2.487, 7.731], [2.845, 5.071, 6.457], [2.244, 9.326, 6.992], [3.094, 5.379, 2.236], [8.057, 9.145, 0.642], [0.645, 10.629, 10.565]], "O": [[7.753, 6.301, 10.085], [5.353, 9.318, 0.379], [10.145, 4.366, 1.34], [10.771, 7.184, 3.667], [7.309, 3.08, 6.252], [5.578, 4.807, 0.396], [0.907, 6.204, 1.102], [1.748, 0.52, 1.83], [1.956, 1.105, 6.551], [4.121, 3.359, 2.85], [7.455, 2.641, 8.888], [1.137, 8.796, 1.295], [5.115, 0.544, 8.872], [7.213, 9.255, 8.644], [8.452, 9.4, 3.067], [9.686, 4.676, 3.814], [1.66, 3.592, 7.865], [2.063, 8.02, 9.514], [8.715, 5.072, 7.433], [7.53, 4.725, 2.203], [6.434, 0.581, 6.556], [1.447, 1.662, 9.471], [6.508, 7.477, 1.637], [10.159, 2.142, 3.384], [3.143, 10.179, 10.364], [6.255, 8.465, 6.387], [5.858, 9.066, 3.993], [10.003, 2.777, 8.891], [3.065, 4.982, 10.516], [9.018, 0.109, 9.463], [2.056, 8.599, 4.407], [4.919, 6.824, 9.69], [4.813, 4.596, 8.53], [3.904, 2.872, 5.955], [0.147, 4.915, 6.125], [0.791, 7.326, 6.314], [3.751, 9.723, 2.72], [3.665, 7.48, 1.106], [7.577, 2.831, 3.668], [5.76, 1.057, 3.828], [1.819, 3.305, 1.635], [8.021, 7.251, 4.792], [3.047, 1.063, 4.075], [4.636, 6.863, 3.508], [10.1, 8.538, 10.188], [8.98, 6.916, 1.485], [9.225, 7.578, 7.79], [4.197, 10.126, 5.897], [0.204, 10.128, 7.993], [2.088, 5.905, 4.381], [10.041, 2.463, 6.371], [8.428, 2.554, 0.866], [0.305, 6.058, 9.079], [6.708, 0.774, 0.201], [0.276, 10.252, 3.739], [8.792, 9.583, 6.301], [4.142, 1.559, 0.907], [5.594, 5.896, 5.908], [8.433, 0.483, 4.612], [1.661, 3.12, 4.804], [3.532, 7.363, 6.334], [4.39, 8.957, 8.382], [9.562, 0.12, 1.288]], "Si": [[1.199, 7.244, 4.685], [2.688, 1.971, 5.373], [4.55, 5.262, 9.987]], "Ti": [[9.288, 9.494, 7.985], [4.757, 0.176, 10.637], [1.737, 9.682, 2.72], [10.703, 3.525, 4.985], [2.857, 2.029, 2.229], [8.167, 1.519, 10.185], [5.848, 9.92, 7.615], [7.787, 8.967, 4.762], [4.976, 7.525, 5.32], [9.132, 3.311, 2.41], [4.6, 10.529, 4.213], [10.357, 6.241, 7.426], [4.886, 8.213, 2.218], [3.828, 8.387, 10.083], [10.228, 6.046, 2.314], [7.142, 1.541, 5.024], [8.749, 3.266, 7.605], [0.647, 7.435, 10.519], [0.82, 2.052, 7.849], [7.165, 5.966, 0.883], [9.635, 0.166, 3.122]]}}, "structure_relaxed_by_dft": {"cubic_cell_side_angstrom": 10.825, "positions_angstrom": {"La": [[6.063, 2.717, 1.855], [7.448, 5.017, 4.724], [0.944, 4.033, 10.371], [6.858, 6.756, 8.095], [5.421, 2.5, 7.738], [2.859, 5.045, 6.311], [2.245, 9.304, 6.979], [3.124, 5.377, 2.187], [8.026, 9.171, 0.612], [0.629, 10.614, 10.545]], "O": [[7.722, 6.193, 10.12], [5.326, 9.345, 0.383], [10.17, 4.384, 1.352], [10.698, 7.227, 3.677], [7.311, 3.04, 6.255], [5.532, 4.914, 0.583], [0.922, 6.232, 1.091], [1.75, 0.528, 1.801], [1.927, 1.114, 6.558], [4.1, 3.346, 2.897], [7.573, 2.562, 8.875], [1.095, 8.817, 1.316], [5.133, 0.553, 8.889], [7.199, 9.24, 8.705], [8.421, 9.428, 3.053], [9.753, 4.663, 3.835], [1.871, 3.617, 7.895], [2.024, 8.072, 9.565], [8.672, 5.082, 7.277], [7.575, 4.75, 2.294], [6.444, 0.543, 6.556], [1.356, 1.687, 9.48], [6.52, 7.522, 1.625], [10.17, 2.142, 3.374], [3.132, 10.224, 10.365], [6.204, 8.468, 6.421], [5.838, 9.067, 4.027], [10.144, 3.054, 8.795], [3.106, 4.988, 10.486], [9.066, 0.141, 9.433], [2.006, 8.627, 4.408], [4.909, 6.865, 9.692], [5.119, 4.573, 8.695], [3.943, 2.814, 5.948], [0.203, 4.842, 6.173], [0.777, 7.292, 6.295], [3.743, 9.72, 2.729], [3.656, 7.507, 1.101], [7.614, 2.796, 3.68], [5.764, 1.04, 3.824], [1.834, 3.326, 1.629], [7.936, 7.266, 4.798], [3.029, 1.029, 4.063], [4.633, 6.862, 3.493], [10.051, 8.55, 10.171], [9.005, 6.934, 1.461], [9.219, 7.545, 7.793], [4.157, 10.226, 5.929], [0.206, 9.996, 7.999], [2.014, 5.918, 4.291], [10.055, 2.429, 6.349], [8.394, 2.63, 0.86], [0.281, 6.081, 9.081], [6.702, 0.767, 0.246], [0.24, 10.293, 3.706], [8.758, 9.544, 6.326], [4.145, 1.597, 0.905], [5.603, 5.822, 5.928], [8.452, 0.455, 4.637], [1.701, 3.11, 4.799], [3.546, 7.34, 6.264], [4.354, 8.98, 8.386], [9.497, 0.188, 1.243]], "Si": [[1.15, 7.265, 4.658], [2.708, 1.932, 5.376], [4.626, 5.294, 10.06]], "Ti": [[9.293, 9.464, 8.021], [4.743, 0.202, 10.652], [1.719, 9.72, 2.713], [10.741, 3.482, 4.97], [2.852, 2.035, 2.228], [8.167, 1.477, 10.271], [5.847, 9.921, 7.653], [7.773, 8.996, 4.78], [5.035, 7.457, 5.311], [9.146, 3.33, 2.42], [4.593, 10.525, 4.233], [10.363, 6.219, 7.405], [4.88, 8.225, 2.219], [3.817, 8.42, 10.11], [10.258, 6.071, 2.298], [7.144, 1.513, 5.03], [8.79, 3.272, 7.588], [0.6, 7.439, 10.509], [0.876, 2.171, 7.839], [7.215, 5.983, 0.959], [9.592, 0.165, 3.103]]}}, "run_times": ["melt and quench on the learned potential PET-MAD-S 1.6 (with VASP's single points, to correct its pressure), 6 runs (97 to 102 atoms): 6,515 to 10,805 s each on 4 vCPUs (AMD EPYC).", "r²SCAN+rVV10 relaxation in VASP, 6 runs (97 to 102 atoms): 587 to 2,002 s each on 16 vCPUs (AMD EPYC).", "r²SCAN response to a field in VASP, 4 runs (97 to 102 atoms): 2,626 to 3,857 s each on 16 vCPUs (AMD EPYC).", "r²SCAN+rVV10 force constants in VASP, 4 runs (97 to 102 atoms): 743 to 1,261 s each on 16 vCPUs (AMD EPYC, Intel Xeon).", "r²SCAN+rVV10 elastic constants in VASP, 6 runs (97 to 102 atoms): 1,671 to 2,525 s each on 16 vCPUs (AMD EPYC, Intel Xeon).", "HSE06 levels in VASP, 4 runs (97 to 102 atoms): 330 to 512 s each on 16 vCPUs (AMD EPYC, Intel Xeon).", "r²SCAN optical spectrum in VASP, 4 runs (97 to 102 atoms): 1,124 to 1,497 s each on 16 vCPUs (AMD EPYC, Intel Xeon)."]}